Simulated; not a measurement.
{"material": "amorphous Dy₀.₇Y₀.₃O₁.₅ on GaN", "family": "amorphous insulators on GaN and silicon carbide", "design": {"channel": "GaN", "host": "Dy", "guest": "Y", "share": 0.3, "nitrogen": 0}, "what": "one periodic stack of partly crystallised Dy₀.₇Y₀.₃O₁.₅ and GaN(0001), with two interfaces", "formula": "Dy28Ga120Y12H18N120O69", "method": "Quenched from the melt with the learned potential PET-MAD, and partly relaxed in r²SCAN (our DFT code) with the channel's inner planes held. The barriers use this stack's line-up, HSE06 edges for the channel, and dielectric-dependent PBE0 edges for the vibrating glass. The channel is two mirrored halves, whose backs are capped with hydrogen and face each other across a gap.", "check_against_measurements": {"summary": "Barriers for holes were compared with 18 photoemission values from three groups, mostly of simple oxides on GaN. A change of insulator within one group's values was 0.63 eV off, against 1.03 eV for predicting no change, but among the metal oxides alone it was hardly better than predicting no change. Barriers for electrons failed the same check (1.6 eV off, no better than no change), and oxynitrides, the interface's own dipole and the other properties are unchecked.", "properties": {"barrier for holes": {"bar": "missed, with an error in a change of 0.63 eV, where 0.5 was allowed and predicting no change gives 1.03", "least_change_taken_as_resolved": "0.65 eV"}}, "failed": {"barrier for electrons": "an error in a change of 1.63 eV, against a bar of 0.50 and 1.60 for predicting no change"}}, "known_limit": "Against 12 measured cases on GaN and SiC, ten of this method's conduction edges were within about 0.8 eV, as often high as low. MgO's was about 3 eV too low, and that of an oxide of Al and Ti 1.5 eV too high. So a change in the barrier for electrons between insulators was no better than predicting none. Where our DFT code holds a lanthanide's 4f shell in the core, it uses pslibrary's PAW files with an added f projector. That projector was set by agreement with VASP, so a repeat in VASP isn't wholly independent.", "caveats": ["The learned potential treated Dy as Y. DFT has Dy with its 4f shell in the core, so the edges leave out any 4f levels.", "By our own rule, a cell is partly crystallised if its cations' strongest Bragg peak is over half a perfect crystal's. Glassy ones have 0.15 to 0.4 of it, and some lie between.", "The hybrid's gaps of these glasses can miss those of real films by about 2 eV either way. Silica's is 9.9 eV against a measured 8.9 (Afanas'ev and Stesmans, 2000), and MgO's barriers on GaN are 2.3 eV for holes and 0.1 for electrons, against a measured 1.2 and 2.8 (Supardan and colleagues, 2019)."], "quench_ps": 13.8, "partly_crystallised": true, "strongest_bragg_peak_of_the_cations": 0.553, "barriers_ev": {"electrons": 0.826, "holes": 1.424}, "r2scan_gap_at_one_k_point_ev": 2.162, "largest_force_left_ev_angstrom": 0.15, "structure_from_learned_potential": {"lattice_angstrom": [[9.567, 5.524, 0.0], [-9.567, 5.524, 0.0], [0.0, 0.0, 45.75]], "sites_fractional": [["Ga", 0.0042, 0.4992, 0.6116], ["Ga", 0.1711, 0.834, 0.6156], ["Ga", 0.9971, 0.0016, 0.6134], ["Ga", 0.1694, 0.3315, 0.6154], ["Ga", 0.3362, 0.667, 0.615], ["Ga", 0.3293, 0.1584, 0.6147], ["Ga", 0.5035, 0.4955, 0.613], ["Ga", 0.6674, 0.8278, 0.6114], ["Ga", 0.5055, 0.0008, 0.6135], ["Ga", 0.6665, 0.3313, 0.611], ["Ga", 0.8412, 0.6675, 0.6144], ["Ga", 0.832, 0.1665, 0.6125], ["N", 0.1714, 0.6695, 0.5997], ["N", 0.3358, 0.997, 0.6], ["N", 0.1665, 0.1656, 0.5997], ["N", 0.3357, 0.4993, 0.6007], ["N", 0.5014, 0.8321, 0.5992], ["N", 0.495, 0.3265, 0.5991], ["N", 0.6711, 0.661, 0.5991], ["N", 0.8313, 0.9993, 0.5986], ["N", 0.6677, 0.1657, 0.5981], ["N", 0.8366, 0.4996, 0.5988], ["N", 0.0051, 0.8363, 0.6005], ["N", 0.0031, 0.3303, 0.5994], ["Ga", 0.1681, 0.6681, 0.5569], ["Ga", 0.3334, 0.9996, 0.5572], ["Ga", 0.1669, 0.1669, 0.5571], ["Ga", 0.3333, 0.4999, 0.5574], ["Ga", 0.4997, 0.8331, 0.5567], ["Ga", 0.4985, 0.332, 0.5566], ["Ga", 0.6675, 0.6654, 0.5565], ["Ga", 0.8333, 0.0002, 0.5563], ["Ga", 0.6666, 0.166, 0.556], ["Ga", 0.8339, 0.5005, 0.5564], ["Ga", 0.0011, 0.8338, 0.5573], ["Ga", 0.0008, 0.3326, 0.5567], ["N", 0.0, 0.5, 0.5425], ["N", 0.1667, 0.8333, 0.5425], ["N", 0.0, 0.0, 0.5425], ["N", 0.1667, 0.3333, 0.5425], ["N", 0.3333, 0.6667, 0.5425], ["N", 0.3333, 0.1667, 0.5425], ["N", 0.5, 0.5, 0.5425], ["N", 0.6667, 0.8333, 0.5425], ["N", 0.5, 0.0, 0.5425], ["N", 0.6667, 0.3333, 0.5425], ["N", 0.8333, 0.6667, 0.5425], ["N", 0.8333, 0.1667, 0.5425], ["Ga", 0.0, 0.5, 0.4997], ["Ga", 0.1667, 0.8333, 0.4997], ["Ga", 0.0, 0.0, 0.4997], ["Ga", 0.1667, 0.3333, 0.4997], ["Ga", 0.3333, 0.6667, 0.4997], ["Ga", 0.3333, 0.1667, 0.4997], ["Ga", 0.5, 0.5, 0.4997], ["Ga", 0.6667, 0.8333, 0.4997], ["Ga", 0.5, 0.0, 0.4997], ["Ga", 0.6667, 0.3333, 0.4997], ["Ga", 0.8333, 0.6667, 0.4997], ["Ga", 0.8333, 0.1667, 0.4997], ["N", 0.1667, 0.6667, 0.4857], ["N", 0.3333, 1.0, 0.4857], ["N", 0.1667, 0.1667, 0.4857], ["N", 0.3333, 0.5, 0.4857], ["N", 0.5, 0.8333, 0.4857], ["N", 0.5, 0.3333, 0.4857], ["N", 0.6667, 0.6667, 0.4857], ["N", 0.8333, 1.0, 0.4857], ["N", 0.6667, 0.1667, 0.4857], ["N", 0.8333, 0.5, 0.4857], ["N", 0.0, 0.8333, 0.4857], ["N", 1.0, 0.3333, 0.4857], ["Ga", 0.1667, 0.6667, 0.443], ["Ga", 0.3333, 1.0, 0.443], ["Ga", 0.1667, 0.1667, 0.443], ["Ga", 0.3333, 0.5, 0.443], ["Ga", 0.5, 0.8333, 0.443], ["Ga", 0.5, 0.3333, 0.443], ["Ga", 0.6667, 0.6667, 0.443], ["Ga", 0.8333, 1.0, 0.443], ["Ga", 0.6667, 0.1667, 0.443], ["Ga", 0.8333, 0.5, 0.443], ["Ga", 0.0, 0.8333, 0.443], ["Ga", 1.0, 0.3333, 0.443], ["N", 0.0, 0.5, 0.429], ["N", 0.1667, 0.8333, 0.429], ["N", 0.0, 0.0, 0.429], ["N", 0.1667, 0.3333, 0.429], ["N", 0.3333, 0.6667, 0.429], ["N", 0.3333, 0.1667, 0.429], ["N", 0.5, 0.5, 0.429], ["N", 0.6667, 0.8333, 0.429], ["N", 0.5, 0.0, 0.429], ["N", 0.6667, 0.3333, 0.429], ["N", 0.8333, 0.6667, 0.429], ["N", 0.8333, 0.1667, 0.429], ["Ga", 0.0, 0.5, 0.3862], ["Ga", 0.1667, 0.8333, 0.3862], ["Ga", 0.0, 0.0, 0.3862], ["Ga", 0.1667, 0.3333, 0.3862], ["Ga", 0.3333, 0.6667, 0.3862], ["Ga", 0.3333, 0.1667, 0.3862], ["Ga", 0.5, 0.5, 0.3862], ["Ga", 0.6667, 0.8333, 0.3862], ["Ga", 0.5, 0.0, 0.3862], ["Ga", 0.6667, 0.3333, 0.3862], ["Ga", 0.8333, 0.6667, 0.3862], ["Ga", 0.8333, 0.1667, 0.3862], ["N", 0.1667, 0.6667, 0.3722], ["N", 0.3333, 1.0, 0.3722], ["N", 0.1667, 0.1667, 0.3722], ["N", 0.3333, 0.5, 0.3722], ["N", 0.5, 0.8333, 0.3722], ["N", 0.5, 0.3333, 0.3722], ["N", 0.6667, 0.6667, 0.3722], ["N", 0.8333, 1.0, 0.3722], ["N", 0.6667, 0.1667, 0.3722], ["N", 0.8333, 0.5, 0.3722], ["N", 0.0, 0.8333, 0.3722], ["N", 1.0, 0.3333, 0.3722], ["H", 0.3333, 1.0, 0.3499], ["H", 0.1667, 0.1667, 0.3499], ["H", 0.3333, 0.5, 0.3499], ["H", 0.5, 0.8333, 0.3499], ["H", 0.6667, 0.6667, 0.3499], ["H", 0.6667, 0.1667, 0.3499], ["H", 0.8333, 0.5, 0.3499], ["H", 0.0, 0.8333, 0.3499], ["H", 1.0, 0.3333, 0.3499], ["Ga", 0.0026, 0.5015, 0.9999], ["Ga", 0.1634, 0.8327, 0.9994], ["Ga", 0.9962, 0.0051, 0.0014], ["Ga", 0.1696, 0.3341, 0.9989], ["Ga", 0.3346, 0.6695, 0.9986], ["Ga", 0.3276, 0.1626, 0.9981], ["Ga", 0.5012, 0.5053, 0.0007], ["Ga", 0.6691, 0.8422, 0.9998], ["Ga", 0.5025, 0.0089, 0.9988], ["Ga", 0.6679, 0.3444, 0.999], ["Ga", 0.8331, 0.6704, 0.009], ["Ga", 0.8321, 0.1757, 0.0003], ["N", 0.1679, 0.6693, 0.0137], ["N", 0.3308, 0.9996, 0.0133], ["N", 0.1665, 0.1679, 0.0143], ["N", 0.3339, 0.504, 0.014], ["N", 0.5001, 0.8389, 0.0131], ["N", 0.4958, 0.3336, 0.013], ["N", 0.6672, 0.673, 0.0149], ["N", 0.8314, 0.0077, 0.0149], ["N", 0.6657, 0.1758, 0.014], ["N", 0.837, 0.5048, 0.0151], ["N", 0.0004, 0.838, 0.0149], ["N", 0.0034, 0.3362, 0.0139], ["Ga", 0.1674, 0.6671, 0.0563], ["Ga", 0.3336, 0.0005, 0.056], ["Ga", 0.1677, 0.1678, 0.0565], ["Ga", 0.3326, 0.5005, 0.0564], ["Ga", 0.4994, 0.8341, 0.056], ["Ga", 0.499, 0.3324, 0.056], ["Ga", 0.6645, 0.6674, 0.0579], ["Ga", 0.8329, 0.0011, 0.057], ["Ga", 0.6663, 0.1673, 0.0564], ["Ga", 0.8338, 0.4981, 0.0578], ["Ga", 0.0027, 0.836, 0.0579], ["Ga", 0.0009, 0.3332, 0.0564], ["N", 0.0, 0.5, 0.0708], ["N", 0.1667, 0.8333, 0.0708], ["N", 0.0, 0.0, 0.0708], ["N", 0.1667, 0.3333, 0.0708], ["N", 0.3333, 0.6667, 0.0708], ["N", 0.3333, 0.1667, 0.0708], ["N", 0.5, 0.5, 0.0708], ["N", 0.6667, 0.8333, 0.0708], ["N", 0.5, 0.0, 0.0708], ["N", 0.6667, 0.3333, 0.0708], ["N", 0.8333, 0.6667, 0.0708], ["N", 0.8333, 0.1667, 0.0708], ["Ga", 0.0, 0.5, 0.1135], ["Ga", 0.1667, 0.8333, 0.1135], ["Ga", 0.0, 0.0, 0.1135], ["Ga", 0.1667, 0.3333, 0.1135], ["Ga", 0.3333, 0.6667, 0.1135], ["Ga", 0.3333, 0.1667, 0.1135], ["Ga", 0.5, 0.5, 0.1135], ["Ga", 0.6667, 0.8333, 0.1135], ["Ga", 0.5, 0.0, 0.1135], ["Ga", 0.6667, 0.3333, 0.1135], ["Ga", 0.8333, 0.6667, 0.1135], ["Ga", 0.8333, 0.1667, 0.1135], ["N", 0.1667, 0.6667, 0.1275], ["N", 0.3333, 1.0, 0.1275], ["N", 0.1667, 0.1667, 0.1275], ["N", 0.3333, 0.5, 0.1275], ["N", 0.5, 0.8333, 0.1275], ["N", 0.5, 0.3333, 0.1275], ["N", 0.6667, 0.6667, 0.1275], ["N", 0.8333, 1.0, 0.1275], ["N", 0.6667, 0.1667, 0.1275], ["N", 0.8333, 0.5, 0.1275], ["N", 0.0, 0.8333, 0.1275], ["N", 1.0, 0.3333, 0.1275], ["Ga", 0.1667, 0.6667, 0.1703], ["Ga", 0.3333, 1.0, 0.1703], ["Ga", 0.1667, 0.1667, 0.1703], ["Ga", 0.3333, 0.5, 0.1703], ["Ga", 0.5, 0.8333, 0.1703], ["Ga", 0.5, 0.3333, 0.1703], ["Ga", 0.6667, 0.6667, 0.1703], ["Ga", 0.8333, 1.0, 0.1703], ["Ga", 0.6667, 0.1667, 0.1703], ["Ga", 0.8333, 0.5, 0.1703], ["Ga", 0.0, 0.8333, 0.1703], ["Ga", 1.0, 0.3333, 0.1703], ["N", 0.0, 0.5, 0.1843], ["N", 0.1667, 0.8333, 0.1843], ["N", 0.0, 0.0, 0.1843], ["N", 0.1667, 0.3333, 0.1843], ["N", 0.3333, 0.6667, 0.1843], ["N", 0.3333, 0.1667, 0.1843], ["N", 0.5, 0.5, 0.1843], ["N", 0.6667, 0.8333, 0.1843], ["N", 0.5, 0.0, 0.1843], ["N", 0.6667, 0.3333, 0.1843], ["N", 0.8333, 0.6667, 0.1843], ["N", 0.8333, 0.1667, 0.1843], ["Ga", 0.0, 0.5, 0.2271], ["Ga", 0.1667, 0.8333, 0.2271], ["Ga", 0.0, 0.0, 0.2271], ["Ga", 0.1667, 0.3333, 0.2271], ["Ga", 0.3333, 0.6667, 0.2271], ["Ga", 0.3333, 0.1667, 0.2271], ["Ga", 0.5, 0.5, 0.2271], ["Ga", 0.6667, 0.8333, 0.2271], ["Ga", 0.5, 0.0, 0.2271], ["Ga", 0.6667, 0.3333, 0.2271], ["Ga", 0.8333, 0.6667, 0.2271], ["Ga", 0.8333, 0.1667, 0.2271], ["N", 0.1667, 0.6667, 0.2411], ["N", 0.3333, 1.0, 0.2411], ["N", 0.1667, 0.1667, 0.2411], ["N", 0.3333, 0.5, 0.2411], ["N", 0.5, 0.8333, 0.2411], ["N", 0.5, 0.3333, 0.2411], ["N", 0.6667, 0.6667, 0.2411], ["N", 0.8333, 1.0, 0.2411], ["N", 0.6667, 0.1667, 0.2411], ["N", 0.8333, 0.5, 0.2411], ["N", 0.0, 0.8333, 0.2411], ["N", 1.0, 0.3333, 0.2411], ["H", 0.3333, 1.0, 0.2634], ["H", 0.1667, 0.1667, 0.2634], ["H", 0.3333, 0.5, 0.2634], ["H", 0.5, 0.8333, 0.2634], ["H", 0.6667, 0.6667, 0.2634], ["H", 0.6667, 0.1667, 0.2634], ["H", 0.8333, 0.5, 0.2634], ["H", 0.0, 0.8333, 0.2634], ["H", 1.0, 0.3333, 0.2634], ["O", 0.0917, 0.9964, 0.8517], ["Y", 0.7881, 0.9833, 0.678], ["O", 0.3051, 0.148, 0.9574], ["O", 0.5616, 0.843, 0.705], ["O", 0.5317, 0.3177, 0.7097], ["O", 0.4862, 0.3069, 0.7746], ["O", 0.751, 0.1389, 0.8984], ["Dy", 0.6081, 0.7005, 0.8045], ["Dy", 0.8782, 0.622, 0.8044], ["O", 0.6568, 0.3288, 0.6506], ["Dy", 0.5875, 0.2411, 0.8085], ["Y", 0.2677, 0.547, 0.7404], ["Dy", 0.8699, 0.3346, 0.7466], ["O", 0.6932, 0.3908, 0.9602], ["O", 0.2079, 0.6809, 0.7136], ["O", 0.9909, 0.0472, 0.9035], ["O", 0.4629, 0.0249, 0.7173], ["O", 0.2236, 0.1425, 0.7153], ["O", 0.7723, 0.1441, 0.7124], ["O", 0.871, 0.6623, 0.6545], ["O", 0.0672, 0.3805, 0.8859], ["Dy", 0.3803, 0.1316, 0.7433], ["O", 0.9906, 0.8256, 0.7765], ["Dy", 0.5445, 0.4824, 0.7438], ["O", 0.6809, 0.8538, 0.96], ["O", 0.7875, 0.4398, 0.8993], ["O", 0.3875, 0.4875, 0.7124], ["Y", 0.667, 0.2215, 0.9339], ["Dy", 0.7017, 0.4996, 0.6791], ["O", 0.2579, 0.6724, 0.7749], ["Dy", 0.9987, 0.3334, 0.6778], ["O", 0.1831, 0.1648, 0.7797], ["Y", 0.6296, 0.1863, 0.6841], ["O", 0.5103, 0.853, 0.9081], ["O", 0.1392, 0.8231, 0.9593], ["O", 0.7211, 0.8849, 0.7702], ["O", 0.287, 0.9739, 0.898], ["Dy", 0.8321, 0.0346, 0.9348], ["Y", 0.1462, 0.9795, 0.8056], ["Dy", 0.3419, 0.3415, 0.8053], ["Dy", 0.3092, 0.1519, 0.8688], ["O", 0.9234, 0.9852, 0.7141], ["O", 0.5207, 0.0119, 0.654], ["O", 0.9275, 0.2582, 0.8323], ["O", 0.1073, 0.7642, 0.8248], ["O", 0.819, 0.1888, 0.9602], ["O", 0.2963, 0.9504, 0.7766], ["Y", 0.8752, 0.8485, 0.8714], ["Y", 0.8376, 0.7951, 0.7419], ["O", 0.4717, 0.3219, 0.8946], ["O", 0.987, 0.7813, 0.9021], ["Dy", 0.1155, 0.9769, 0.9324], ["O", 0.685, 0.6912, 0.8966], ["O", 0.3578, 0.6832, 0.6553], ["O", 0.0756, 0.3596, 0.7255], ["Dy", 0.9247, 0.5978, 0.9304], ["Y", 0.637, 0.5096, 0.869], ["Dy", 0.6261, 0.984, 0.7421], ["Dy", 0.3323, 0.807, 0.8097], ["O", 0.8232, 0.1713, 0.6537], ["O", 0.8531, 0.4289, 0.7011], ["O", 0.7384, 0.4263, 0.8338], ["O", 0.5039, 0.0336, 0.9586], ["Y", 0.8245, 0.3172, 0.8649], ["O", 0.4775, 0.5283, 0.8385], ["O", 0.7106, 0.6163, 0.775], ["Dy", 0.3712, 0.8524, 0.6826], ["O", 0.977, 0.9958, 0.9621], ["O", 0.1734, 0.3274, 0.6566], ["O", 0.7748, 0.6982, 0.8359], ["O", 0.9721, 0.0046, 0.6534], ["O", 0.8013, 0.9802, 0.8509], ["Dy", 0.3409, 0.8513, 0.9338], ["O", 0.1796, 0.8348, 0.6578], ["O", 0.2954, 0.1294, 0.6547], ["O", 0.5132, 0.4844, 0.6544], ["Dy", 0.34, 0.3084, 0.6804], ["O", 0.9471, 0.5375, 0.7679], ["Dy", 0.1532, 0.7792, 0.8728], ["O", 0.0229, 0.7922, 0.7151], ["Dy", 0.1228, 0.7454, 0.7528], ["O", 0.232, 0.2959, 0.8498], ["O", 0.6622, 0.1602, 0.7739], ["O", 0.5198, 0.5277, 0.9611], ["Dy", 0.7782, 0.0777, 0.8064], ["O", 0.552, 0.8649, 0.8174], ["Dy", 0.291, 0.515, 0.8651], ["Y", 0.1017, 0.9717, 0.682], ["O", 0.1416, 0.6556, 0.9107], ["O", 0.683, 0.6416, 0.7111], ["Dy", 0.0156, 0.179, 0.8638], ["O", 0.3747, 0.1607, 0.8257], ["O", 0.0015, 0.4984, 0.9601], ["O", 0.3153, 0.7265, 0.8551], ["O", 0.673, 0.8075, 0.6509], ["Dy", 0.514, 0.658, 0.6794], ["Dy", 0.1492, 0.4754, 0.9313], ["Dy", 0.5955, 0.9449, 0.866], ["O", 0.192, 0.339, 0.959], ["Dy", 0.0276, 0.6419, 0.6822], ["O", 0.4125, 0.5247, 0.7754], ["Dy", 0.0547, 0.161, 0.743], ["Y", 0.3833, 0.3509, 0.9364], ["O", 0.3367, 0.6734, 0.958], ["Y", 0.5388, 0.6927, 0.93], ["O", 0.3508, 0.5067, 0.9089], ["O", 0.6361, 0.1317, 0.8419], ["O", 0.9172, 0.19, 0.7705], ["O", 0.0337, 0.5007, 0.651]]}, "structure_after_r2scan": {"lattice_angstrom": [[9.567, 5.524, 0.0], [-9.567, 5.524, 0.0], [0.0, 0.0, 45.75]], "sites_fractional": [["Ga", 0.0047, 0.4978, 0.6119], ["Ga", 0.1718, 0.8332, 0.6156], ["Ga", 0.9981, 0.0, 0.6133], ["Ga", 0.1692, 0.3301, 0.6156], ["Ga", 0.3369, 0.6663, 0.6151], ["Ga", 0.3295, 0.1576, 0.6148], ["Ga", 0.5036, 0.4942, 0.6132], ["Ga", 0.6674, 0.8257, 0.6111], ["Ga", 0.5058, 0.9996, 0.6131], ["Ga", 0.6669, 0.3307, 0.6108], ["Ga", 0.8419, 0.6659, 0.6143], ["Ga", 0.8331, 0.1658, 0.6119], ["N", 0.1717, 0.6685, 0.5999], ["N", 0.3361, 0.9963, 0.6], ["N", 0.167, 0.1649, 0.5998], ["N", 0.336, 0.4983, 0.6009], ["N", 0.5019, 0.8309, 0.5991], ["N", 0.4952, 0.3256, 0.5991], ["N", 0.6715, 0.6591, 0.5991], ["N", 0.8318, 0.9978, 0.5986], ["N", 0.6683, 0.1651, 0.598], ["N", 0.8375, 0.4985, 0.5988], ["N", 0.0059, 0.8349, 0.6005], ["N", 0.0043, 0.3299, 0.5993], ["Ga", 0.1682, 0.668, 0.5571], ["Ga", 0.3334, 0.9995, 0.5572], ["Ga", 0.167, 0.167, 0.5572], ["Ga", 0.3333, 0.4998, 0.5575], ["Ga", 0.4997, 0.833, 0.5567], ["Ga", 0.4984, 0.3319, 0.5566], ["Ga", 0.6675, 0.6651, 0.5565], ["Ga", 0.8334, 1.0, 0.5563], ["Ga", 0.6666, 0.166, 0.556], ["Ga", 0.8341, 0.5004, 0.5564], ["Ga", 0.0012, 0.8336, 0.5573], ["Ga", 0.0011, 0.3327, 0.5566], ["N", 0.0, 0.5, 0.5425], ["N", 0.1667, 0.8333, 0.5425], ["N", 0.0, 0.0, 0.5425], ["N", 0.1667, 0.3333, 0.5425], ["N", 0.3333, 0.6667, 0.5425], ["N", 0.3333, 0.1667, 0.5425], ["N", 0.5, 0.5, 0.5425], ["N", 0.6667, 0.8333, 0.5425], ["N", 0.5, 0.0, 0.5425], ["N", 0.6667, 0.3333, 0.5425], ["N", 0.8333, 0.6667, 0.5425], ["N", 0.8333, 0.1667, 0.5425], ["Ga", 0.0, 0.5, 0.4997], ["Ga", 0.1667, 0.8333, 0.4997], ["Ga", 0.0, 0.0, 0.4997], ["Ga", 0.1667, 0.3333, 0.4997], ["Ga", 0.3333, 0.6667, 0.4997], ["Ga", 0.3333, 0.1667, 0.4997], ["Ga", 0.5, 0.5, 0.4997], ["Ga", 0.6667, 0.8333, 0.4997], ["Ga", 0.5, 0.0, 0.4997], ["Ga", 0.6667, 0.3333, 0.4997], ["Ga", 0.8333, 0.6667, 0.4997], ["Ga", 0.8333, 0.1667, 0.4997], ["N", 0.1667, 0.6667, 0.4857], ["N", 0.3333, 1.0, 0.4857], ["N", 0.1667, 0.1667, 0.4857], ["N", 0.3333, 0.5, 0.4857], ["N", 0.5, 0.8333, 0.4857], ["N", 0.5, 0.3333, 0.4857], ["N", 0.6667, 0.6667, 0.4857], ["N", 0.8333, 1.0, 0.4857], ["N", 0.6667, 0.1667, 0.4857], ["N", 0.8333, 0.5, 0.4857], ["N", 0.0, 0.8333, 0.4857], ["N", 1.0, 0.3333, 0.4857], ["Ga", 0.1667, 0.6667, 0.443], ["Ga", 0.3333, 1.0, 0.443], ["Ga", 0.1667, 0.1667, 0.443], ["Ga", 0.3333, 0.5, 0.443], ["Ga", 0.5, 0.8333, 0.443], ["Ga", 0.5, 0.3333, 0.443], ["Ga", 0.6667, 0.6667, 0.443], ["Ga", 0.8333, 1.0, 0.443], ["Ga", 0.6667, 0.1667, 0.443], ["Ga", 0.8333, 0.5, 0.443], ["Ga", 0.0, 0.8333, 0.443], ["Ga", 1.0, 0.3333, 0.443], ["N", 0.0, 0.5, 0.429], ["N", 0.1667, 0.8333, 0.429], ["N", 0.0, 0.0, 0.429], ["N", 0.1667, 0.3333, 0.429], ["N", 0.3333, 0.6667, 0.429], ["N", 0.3333, 0.1667, 0.429], ["N", 0.5, 0.5, 0.429], ["N", 0.6667, 0.8333, 0.429], ["N", 0.5, 0.0, 0.429], ["N", 0.6667, 0.3333, 0.429], ["N", 0.8333, 0.6667, 0.429], ["N", 0.8333, 0.1667, 0.429], ["Ga", 0.0, 0.5, 0.3862], ["Ga", 0.1667, 0.8333, 0.3862], ["Ga", 0.0, 0.0, 0.3862], ["Ga", 0.1667, 0.3333, 0.3862], ["Ga", 0.3333, 0.6667, 0.3862], ["Ga", 0.3333, 0.1667, 0.3862], ["Ga", 0.5, 0.5, 0.3862], ["Ga", 0.6667, 0.8333, 0.3862], ["Ga", 0.5, 0.0, 0.3862], ["Ga", 0.6667, 0.3333, 0.3862], ["Ga", 0.8333, 0.6667, 0.3862], ["Ga", 0.8333, 0.1667, 0.3862], ["N", 0.1667, 0.6667, 0.3722], ["N", 0.3333, 1.0, 0.3722], ["N", 0.1667, 0.1667, 0.3722], ["N", 0.3333, 0.5, 0.3722], ["N", 0.5, 0.8333, 0.3722], ["N", 0.5, 0.3333, 0.3722], ["N", 0.6667, 0.6667, 0.3722], ["N", 0.8333, 1.0, 0.3722], ["N", 0.6667, 0.1667, 0.3722], ["N", 0.8333, 0.5, 0.3722], ["N", 0.0, 0.8333, 0.3722], ["N", 1.0, 0.3333, 0.3722], ["H", 0.3333, 1.0, 0.3499], ["H", 0.1667, 0.1667, 0.3499], ["H", 0.3333, 0.5, 0.3499], ["H", 0.5, 0.8333, 0.3499], ["H", 0.6667, 0.6667, 0.3499], ["H", 0.6667, 0.1667, 0.3499], ["H", 0.8333, 0.5, 0.3499], ["H", 0.0, 0.8333, 0.3499], ["H", 1.0, 0.3333, 0.3499], ["Ga", 0.0013, 0.5009, 0.9995], ["Ga", 0.1617, 0.8319, 0.9991], ["Ga", 0.9948, 0.0047, 0.0009], ["Ga", 0.1683, 0.3337, 0.9986], ["Ga", 0.3328, 0.6684, 0.9983], ["Ga", 0.3262, 0.1617, 0.9978], ["Ga", 0.5, 0.5045, 0.0004], ["Ga", 0.6676, 0.8408, 0.9996], ["Ga", 0.5011, 0.0081, 0.9985], ["Ga", 0.6667, 0.3436, 0.9986], ["Ga", 0.8322, 0.67, 0.0087], ["Ga", 0.8314, 0.1747, 0.9998], ["N", 0.1666, 0.6687, 0.0135], ["N", 0.3298, 0.999, 0.0131], ["N", 0.1652, 0.1673, 0.014], ["N", 0.3329, 0.5035, 0.0138], ["N", 0.4987, 0.8379, 0.0128], ["N", 0.4948, 0.3329, 0.0128], ["N", 0.6659, 0.6721, 0.0147], ["N", 0.83, 0.0068, 0.0146], ["N", 0.6651, 0.1751, 0.0136], ["N", 0.8357, 0.504, 0.0147], ["N", 0.9994, 0.8382, 0.0147], ["N", 0.0021, 0.3356, 0.0136], ["Ga", 0.1672, 0.667, 0.0561], ["Ga", 0.3334, 0.0004, 0.0559], ["Ga", 0.1675, 0.1677, 0.0563], ["Ga", 0.3324, 0.5005, 0.0562], ["Ga", 0.4991, 0.834, 0.0558], ["Ga", 0.4986, 0.3323, 0.0558], ["Ga", 0.6643, 0.6674, 0.0578], ["Ga", 0.8327, 0.0012, 0.0568], ["Ga", 0.6662, 0.1673, 0.0562], ["Ga", 0.8337, 0.498, 0.0576], ["Ga", 0.0025, 0.8361, 0.0577], ["Ga", 0.0008, 0.3331, 0.0562], ["N", 0.0, 0.5, 0.0708], ["N", 0.1667, 0.8333, 0.0708], ["N", 0.0, 0.0, 0.0708], ["N", 0.1667, 0.3333, 0.0708], ["N", 0.3333, 0.6667, 0.0708], ["N", 0.3333, 0.1667, 0.0708], ["N", 0.5, 0.5, 0.0708], ["N", 0.6667, 0.8333, 0.0708], ["N", 0.5, 0.0, 0.0708], ["N", 0.6667, 0.3333, 0.0708], ["N", 0.8333, 0.6667, 0.0708], ["N", 0.8333, 0.1667, 0.0708], ["Ga", 0.0, 0.5, 0.1135], ["Ga", 0.1667, 0.8333, 0.1135], ["Ga", 0.0, 0.0, 0.1135], ["Ga", 0.1667, 0.3333, 0.1135], ["Ga", 0.3333, 0.6667, 0.1135], ["Ga", 0.3333, 0.1667, 0.1135], ["Ga", 0.5, 0.5, 0.1135], ["Ga", 0.6667, 0.8333, 0.1135], ["Ga", 0.5, 0.0, 0.1135], ["Ga", 0.6667, 0.3333, 0.1135], ["Ga", 0.8333, 0.6667, 0.1135], ["Ga", 0.8333, 0.1667, 0.1135], ["N", 0.1667, 0.6667, 0.1275], ["N", 0.3333, 1.0, 0.1275], ["N", 0.1667, 0.1667, 0.1275], ["N", 0.3333, 0.5, 0.1275], ["N", 0.5, 0.8333, 0.1275], ["N", 0.5, 0.3333, 0.1275], ["N", 0.6667, 0.6667, 0.1275], ["N", 0.8333, 1.0, 0.1275], ["N", 0.6667, 0.1667, 0.1275], ["N", 0.8333, 0.5, 0.1275], ["N", 0.0, 0.8333, 0.1275], ["N", 1.0, 0.3333, 0.1275], ["Ga", 0.1667, 0.6667, 0.1703], ["Ga", 0.3333, 1.0, 0.1703], ["Ga", 0.1667, 0.1667, 0.1703], ["Ga", 0.3333, 0.5, 0.1703], ["Ga", 0.5, 0.8333, 0.1703], ["Ga", 0.5, 0.3333, 0.1703], ["Ga", 0.6667, 0.6667, 0.1703], ["Ga", 0.8333, 1.0, 0.1703], ["Ga", 0.6667, 0.1667, 0.1703], ["Ga", 0.8333, 0.5, 0.1703], ["Ga", 0.0, 0.8333, 0.1703], ["Ga", 1.0, 0.3333, 0.1703], ["N", 0.0, 0.5, 0.1843], ["N", 0.1667, 0.8333, 0.1843], ["N", 0.0, 0.0, 0.1843], ["N", 0.1667, 0.3333, 0.1843], ["N", 0.3333, 0.6667, 0.1843], ["N", 0.3333, 0.1667, 0.1843], ["N", 0.5, 0.5, 0.1843], ["N", 0.6667, 0.8333, 0.1843], ["N", 0.5, 0.0, 0.1843], ["N", 0.6667, 0.3333, 0.1843], ["N", 0.8333, 0.6667, 0.1843], ["N", 0.8333, 0.1667, 0.1843], ["Ga", 0.0, 0.5, 0.2271], ["Ga", 0.1667, 0.8333, 0.2271], ["Ga", 0.0, 0.0, 0.2271], ["Ga", 0.1667, 0.3333, 0.2271], ["Ga", 0.3333, 0.6667, 0.2271], ["Ga", 0.3333, 0.1667, 0.2271], ["Ga", 0.5, 0.5, 0.2271], ["Ga", 0.6667, 0.8333, 0.2271], ["Ga", 0.5, 0.0, 0.2271], ["Ga", 0.6667, 0.3333, 0.2271], ["Ga", 0.8333, 0.6667, 0.2271], ["Ga", 0.8333, 0.1667, 0.2271], ["N", 0.1667, 0.6667, 0.2411], ["N", 0.3333, 1.0, 0.2411], ["N", 0.1667, 0.1667, 0.2411], ["N", 0.3333, 0.5, 0.2411], ["N", 0.5, 0.8333, 0.2411], ["N", 0.5, 0.3333, 0.2411], ["N", 0.6667, 0.6667, 0.2411], ["N", 0.8333, 1.0, 0.2411], ["N", 0.6667, 0.1667, 0.2411], ["N", 0.8333, 0.5, 0.2411], ["N", 0.0, 0.8333, 0.2411], ["N", 1.0, 0.3333, 0.2411], ["H", 0.3333, 1.0, 0.2634], ["H", 0.1667, 0.1667, 0.2634], ["H", 0.3333, 0.5, 0.2634], ["H", 0.5, 0.8333, 0.2634], ["H", 0.6667, 0.6667, 0.2634], ["H", 0.6667, 0.1667, 0.2634], ["H", 0.8333, 0.5, 0.2634], ["H", 0.0, 0.8333, 0.2634], ["H", 1.0, 0.3333, 0.2634], ["O", 0.0878, 0.9871, 0.8517], ["Y", 0.7896, 0.9802, 0.6768], ["O", 0.3016, 0.1454, 0.9572], ["O", 0.5704, 0.8478, 0.7041], ["O", 0.5318, 0.3161, 0.7097], ["O", 0.4731, 0.3003, 0.7747], ["O", 0.7466, 0.1347, 0.8973], ["Dy", 0.6034, 0.6932, 0.8044], ["Dy", 0.8765, 0.6196, 0.8047], ["O", 0.6574, 0.3292, 0.6502], ["Dy", 0.581, 0.2403, 0.8083], ["Y", 0.2653, 0.546, 0.7413], ["Dy", 0.8652, 0.3332, 0.7462], ["O", 0.6899, 0.3865, 0.9596], ["O", 0.2097, 0.6815, 0.7141], ["O", 0.9902, 0.0477, 0.903], ["O", 0.474, 0.0259, 0.7165], ["O", 0.2258, 0.139, 0.7163], ["O", 0.7835, 0.1517, 0.7097], ["O", 0.8722, 0.6587, 0.6543], ["O", 0.0626, 0.3797, 0.8848], ["Dy", 0.3899, 0.1283, 0.7427], ["O", 0.9863, 0.8218, 0.7766], ["Dy", 0.5395, 0.4783, 0.744], ["O", 0.6776, 0.8486, 0.9598], ["O", 0.7848, 0.4383, 0.8984], ["O", 0.3838, 0.4859, 0.7128], ["Y", 0.6655, 0.2173, 0.9337], ["Dy", 0.7027, 0.4989, 0.6794], ["O", 0.2537, 0.6696, 0.7759], ["Dy", 0.9952, 0.3292, 0.6786], ["O", 0.1626, 0.1636, 0.7828], ["Y", 0.6312, 0.1849, 0.683], ["O", 0.5063, 0.8513, 0.9084], ["O", 0.1348, 0.8205, 0.959], ["O", 0.7109, 0.8694, 0.7696], ["O", 0.2831, 0.9718, 0.8978], ["Dy", 0.8262, 0.0278, 0.9341], ["Y", 0.1414, 0.9775, 0.8055], ["Dy", 0.3345, 0.3376, 0.8057], ["Dy", 0.3012, 0.1494, 0.869], ["O", 0.9212, 0.9829, 0.7141], ["O", 0.5211, 0.0093, 0.6534], ["O", 0.9186, 0.2528, 0.8308], ["O", 0.106, 0.7607, 0.824], ["O", 0.818, 0.1843, 0.9595], ["O", 0.2907, 0.9484, 0.7761], ["Y", 0.8705, 0.8461, 0.8713], ["Y", 0.8338, 0.7905, 0.7421], ["O", 0.466, 0.3204, 0.894], ["O", 0.9835, 0.7803, 0.9021], ["Dy", 0.1122, 0.9748, 0.9322], ["O", 0.6777, 0.6913, 0.8959], ["O", 0.3593, 0.6826, 0.6553], ["O", 0.0716, 0.3576, 0.7273], ["Dy", 0.9227, 0.5947, 0.9296], ["Y", 0.6324, 0.5071, 0.869], ["Dy", 0.6488, 0.9941, 0.7412], ["Dy", 0.3326, 0.811, 0.8094], ["O", 0.8259, 0.1697, 0.6527], ["O", 0.8533, 0.4287, 0.701], ["O", 0.7324, 0.4225, 0.8335], ["O", 0.5015, 0.0308, 0.9582], ["Y", 0.8171, 0.3122, 0.8641], ["O", 0.4714, 0.5233, 0.8387], ["O", 0.7077, 0.6085, 0.7751], ["Dy", 0.375, 0.8519, 0.6831], ["O", 0.9726, 0.9938, 0.9616], ["O", 0.1707, 0.3232, 0.657], ["O", 0.7706, 0.6939, 0.8359], ["O", 0.9739, 0.9993, 0.6532], ["O", 0.7956, 0.9764, 0.8505], ["Dy", 0.3369, 0.8496, 0.9335], ["O", 0.1818, 0.8336, 0.658], ["O", 0.2957, 0.1293, 0.6548], ["O", 0.5122, 0.4818, 0.6547], ["Dy", 0.3384, 0.3064, 0.681], ["O", 0.9447, 0.5355, 0.7677], ["Dy", 0.1502, 0.781, 0.8725], ["O", 0.0207, 0.7889, 0.7152], ["Dy", 0.1195, 0.743, 0.7534], ["O", 0.2252, 0.2924, 0.8501], ["O", 0.6498, 0.1624, 0.7721], ["O", 0.5153, 0.5246, 0.9607], ["Dy", 0.7639, 0.0677, 0.8067], ["O", 0.5496, 0.8597, 0.8169], ["Dy", 0.2869, 0.5144, 0.865], ["Y", 0.1023, 0.9694, 0.6828], ["O", 0.1371, 0.6534, 0.9099], ["O", 0.6793, 0.6381, 0.7112], ["Dy", 0.0085, 0.1779, 0.8634], ["O", 0.3685, 0.1577, 0.8259], ["O", 0.9993, 0.4964, 0.9597], ["O", 0.3187, 0.7326, 0.8553], ["O", 0.6715, 0.8026, 0.6505], ["Dy", 0.514, 0.6564, 0.68], ["Dy", 0.1449, 0.4726, 0.9308], ["Dy", 0.5869, 0.9368, 0.8655], ["O", 0.1895, 0.3379, 0.9586], ["Dy", 0.0297, 0.6407, 0.6825], ["O", 0.4096, 0.5217, 0.7756], ["Dy", 0.0516, 0.1582, 0.7434], ["Y", 0.3794, 0.3479, 0.9361], ["O", 0.3317, 0.6707, 0.9574], ["Y", 0.5326, 0.6896, 0.93], ["O", 0.3457, 0.5044, 0.9085], ["O", 0.629, 0.1236, 0.8403], ["O", 0.8819, 0.1572, 0.7663], ["O", 0.0323, 0.4962, 0.6513]]}, "definitions": "The barrier for holes is the channel's valence edge less the insulator's, and that for electrons is the insulator's conduction edge less the channel's. By our own rule, the glass's valence edge passes over one filled level for every 20 anions, which in oxides usually puts it 0.2 to 0.7 eV under the highest, and with nitrogen can put it further. Its conduction edge passes over up to as many empty levels that are spread over fewer than ten atoms.", "run_times": ["r²SCAN and HSE06 on the channel's crystal in our DFT code (4 atoms): 11 s on 16 vCPUs (Intel Xeon).", "melt, quench and vibrations of the glass with PET-MAD, 6 runs (100 atoms): 1,499 to 1,558 s each on 4 vCPUs (AMD EPYC).", "r²SCAN relaxation of the glass in our DFT code, 6 runs (100 atoms): 156 to 472 s each on 16 vCPUs (Intel Xeon).", "levels of the glass in our DFT code, once with HSE06 and twice with dielectric-dependent PBE0, 6 runs (100 atoms): 427 to 939 s each on 16 vCPUs (Intel Xeon).", "melt and quench of the insulator on the channel with PET-MAD, 10 runs (277 atoms): 1,023 to 1,332 s each on 16 vCPUs (AMD EPYC, Intel Xeon).", "r²SCAN relaxation of the stack in our DFT code, 10 runs (367 atoms): 448 to 1,410 s each on 16 vCPUs (Intel Xeon)."]}